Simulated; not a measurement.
{"formula": "La2MnPd4Ge3", "space_group": "P-4m2", "property": "magnetic ground state among collinear orders", "method": {"name": "r²SCAN", "program": "dft", "known_error": "On metals of V to Ni other than oxides and halides in our tests, it told rightly whether a magnet has a net moment or is an antiferromagnet in 82 of 96, made strong magnets' net moments 14% too large on average, and gave moments to 13 of 22 that have no magnetic order. Its competing phases and elements may have used any of our builds. Put on one zero, their energies agreed within 0.13 meV per atom in nine of ten, but about one magnetic run in fifty ended in another state."}, "notes": ["The moments are spins alone, and a site's is that within a sphere whose radius is about 0.4 of its atom's shortest bond.", "Plain r²SCAN's moments in the antiferromagnetic metals that we tested were about right where the measured ones are large, but 1 to 2 μB too high where those are about 2 μB or less. Plain r²SCAN also gives moments, small or large, to many metals that have no magnetic order."], "caution": "Some of these results are doubtful; see the notes after them.", "structure": {"cell": {"a": 4.368, "c": 10.249}, "sites": [["La", "2g", 0, 0.5, 0.2534], ["Mn", "1a", 0, 0, 0], ["Pd", "1c", 0.5, 0.5, 0.5], ["Pd", "1d", 0, 0, 0.5], ["Pd", "2g", 0, 0.5, 0.8697], ["Ge", "1b", 0.5, 0.5, 0], ["Ge", "2g", 0, 0.5, 0.6271]], "relaxed_in": "r²SCAN", "starting_structure": "a calculated one from the Alexandria database"}, "values": {"magnetic_order": "antiferromagnetic", "kind_of_order_is_decided_in_this_method": true, "net_moment_μB_per_formula_unit": 0.0, "site_moments_μB": {"Mn": [4.05, -4.05]}, "list_of_orders": [{"order": "the ground state's order (spins opposed in all of the Mn–Mn pairs at 4.35 Å and all at 10.34 Å)", "energy_meV_per_magnetic_atom": -48}, {"order": "spins opposed in all of the Mn–Mn pairs at 4.35 Å and none at 10.34 Å", "energy_meV_per_magnetic_atom": -39}, {"order": "spins opposed in half of the Mn–Mn pairs at 4.35 Å and all at 10.34 Å", "energy_meV_per_magnetic_atom": -21}, {"order": "spins opposed in half of the Mn–Mn pairs at 4.35 Å and none at 10.34 Å", "energy_meV_per_magnetic_atom": -10.5}, {"order": "parallel spins", "energy_meV_per_magnetic_atom": 0}]}, "ground_state": {"method": "r²SCAN", "program": "dft", "energy_above_hull_meV_per_atom": 40}, "notes_on_the_results": {"notes": ["By their coarse meshes of k-points, the list's energies can be several meV off.", "Spins are opposed in all of the Mn–Mn pairs at 4.37 Å and in none at 6.18 Å. The spins form alternating (111) layers, 3.0 Å apart.", "This is the lowest state found from six collinear starts. The list's distances and energies, per Mn, are from rougher runs with fewer k-points, on the structure relaxed from parallel spins. With the two compared states relaxed and with the full k-points, this state lies 50 meV per Mn below parallel spins. The list leaves out further states, from +3.5 up."]}}